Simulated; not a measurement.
{"formula": "Sr2CaNi7B2", "space_group": "R-3m", "property": "electric field gradients and quadrupole couplings", "method": {"name": "r²SCAN", "program": "our DFT code", "known_error": "In our tests on 74 crystals, 83 quadrupole couplings of various elements lay typically 10% from the measured ones, and within 25% four times in five, though small ones can be far off."}, "notes": ["The gradients are for atoms at rest. Vzz is the tensor's principal value of largest size. A coupling is the size of eQVzz/h, for the isotope's tabulated quadrupole moment Q (Stone, IAEA, INDC(NDS)-0833, 2021). A site's number counts its element's sites in the structure's order."], "caution": "Some of these results are doubtful; see the notes after them.", "structure": {"cell": {"a": 5.181, "c": 21.667}, "sites": [["Sr", "6c", 0, 0, 0.1437], ["Ca", "3a", 0, 0, 0], ["Ni", "3b", 0, 0, 0.5], ["Ni", "18h", 0.1611, 0.8389, 0.3951], ["B", "6c", 0, 0, 0.3297]], "relaxed_in": "r²SCAN", "starting_structure": "a calculated one, made by putting other elements into a structure from the Materials Project or the Crystallography Open Database and relaxing it with the learned potential PET-OMat"}, "values": {"sites": {"Sr": {"Vzz_1e21_V_per_m2": -2.64, "asymmetry": 0.0, "isotope": "87Sr", "quadrupole_coupling_size_MHz": 19.5, "highest_NQR_line_MHz": 3.25}, "Ca": {"Vzz_1e21_V_per_m2": 5.95, "asymmetry": 0.0, "isotope": "43Ca", "quadrupole_coupling_size_MHz": 5.87, "highest_NQR_line_MHz": 1.26}, "Ni1": {"Vzz_1e21_V_per_m2": -3.2, "asymmetry": 0.0, "isotope": "61Ni", "quadrupole_coupling_size_MHz": 12.5, "highest_NQR_line_MHz": 6.27}, "Ni2": {"Vzz_1e21_V_per_m2": 2.13, "asymmetry": 0.61, "isotope": "61Ni", "quadrupole_coupling_size_MHz": 8.34, "highest_NQR_line_MHz": 4.42}, "B": {"Vzz_1e21_V_per_m2": -0.36, "asymmetry": 0.0, "Vzz_axis": "along c", "isotope": "11B", "quadrupole_coupling_size_MHz": 0.354, "highest_NQR_line_MHz": 0.177}}}, "ground_state": {"method": "r²SCAN", "program": "our DFT code", "energy_above_hull_meV_per_atom": 22, "magnetic_order": "none"}, "notes_on_the_results": {"notes": ["By Löwdin's projections, B's p orbital along the axis of Vzz holds 0.99 electrons, and the two across it 0.92 each on average. These counts move charge from anions to cations, so they compare only between sites with like neighbours, and to about 0.03 electron. In our tests an imbalance of under 0.2 electron followed the gradient poorly.", "The gradient at Ni1 and Ni2 is less sure than the known error says. In our repeats of gradients over 0.3 × 10²¹ V/m² that passed our other checks, our DFT code's and VASP's sizes differed by over a quarter at 17 of 48 sites of Ni and 12 of 44 of Ir, against 4% of all others.", "At Sr, Ca, Ni1 and Ni2, a coarser mesh of k-points may change the gradient by up to a quarter, or by 0.04 × 10²¹ V/m² where it is small."]}, "run_times": {"this_property": ["Our DFT code, r²SCAN single point with electric field gradients (12 atoms, 1,323 k-points): 16 s on 16 vCPUs (AMD EPYC).", "Our DFT code, r²SCAN single point with electric field gradients (12 atoms, 675 k-points): 35 s on 4 vCPUs (AMD EPYC).", "Our DFT code, r²SCAN single point (12 atoms, 675 k-points): 43 s on 4 vCPUs (AMD EPYC).", "Together these used 9.5 vCPU-minutes."]}}